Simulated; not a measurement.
{"formula": "Ba2HgWO6", "space_group": "C2/m", "property": "electric field gradients and quadrupole couplings", "method": {"name": "r²SCAN", "program": "dft", "known_error": "These runs use's own PAW data, which differ from the ground state's."}, "notes": ["The gradients are for atoms at rest. Vzz is the tensor's principal value of largest size. A coupling is the size of eQVzz/h, for the isotope's tabulated quadrupole moment Q (Stone, IAEA, INDC(NDS)-0833, 2021). A site's number counts its element's sites in the structure's order.", "Spin–orbit coupling is left out, which can move the gradients at and beside Hg and W. In our tests it moved some heavy elements' by next to nothing, and Bi's in Bi₂Se₃ by over half.", "We haven't compared a gradient at Hg and W with measurement, so the known error doesn't cover it.", "The remaining notes are on the crystal's structure and ground state.", "The gap in r²SCAN is typically 20 to 30% too narrow, by our tests.", "With spin–orbit coupling a gap in r²SCAN is usually too narrow, so it needn't be nearer the real one than the gap without."], "caution": "Some of these results are doubtful; see the notes after them.", "structure": {"cell": {"a": 10.303, "b": 5.945, "c": 6.042, "beta": 125.4}, "sites": [["Ba", "4i", 0.2498, 0, 0.7466], ["Hg", "2a", 0, 0, 0], ["W", "2d", 0, 0.5, 0.5], ["O", "4i", 0.2757, 0, 0.2152], ["O", "8j", 0.0329, 0.2722, 0.3113]], "relaxed_in": "r²SCAN", "starting_structure": "a calculated one from the Alexandria database"}, "values": {"sites": {"Ba": {"Vzz_1e21_V_per_m2": -4.71, "asymmetry": 0.79, "isotope": "137Ba", "quadrupole_coupling_size_MHz": 26.9, "highest_NQR_line_MHz": 14.8}, "Hg": {"Vzz_1e21_V_per_m2": 3.22, "asymmetry": 0.36, "Vzz_axis": "along b", "isotope": "201Hg", "quadrupole_coupling_size_MHz": 30.1, "highest_NQR_line_MHz": 15.4}, "W": {"Vzz_1e21_V_per_m2": 1.23, "asymmetry": 0.81}, "O1": {"Vzz_1e21_V_per_m2": 4.17, "asymmetry": 0.21, "isotope": "17O", "quadrupole_coupling_size_MHz": 2.58, "highest_NQR_line_MHz": 0.767}, "O2": {"Vzz_1e21_V_per_m2": 3.95, "asymmetry": 0.04, "isotope": "17O", "quadrupole_coupling_size_MHz": 2.44, "highest_NQR_line_MHz": 0.733}}}, "ground_state": {"method": "r²SCAN", "program": "dft", "energy_above_hull_meV_per_atom": 39, "magnetic_order": "none"}, "notes_on_the_results": {"notes": ["Where the asymmetry is near 1, Vzz's sign and axis say little."]}, "run_times": {"this_property": ["r²SCAN single point with electric field gradients (10 atoms, 280 k-points): 20 s on 4 vCPUs (Intel Xeon)."]}}